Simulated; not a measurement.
{"material": "amorphous C₇₅H₁₅Si₁₀ at 2.399 g/cm³", "nominal_atomic_percent": {"C": 75.0, "H": 15.0, "Si": 10.0}, "how_its_cells_were_made": "Learned potentials (NEPs) cooled 6 melts of about 111 atoms (starting temperature 4000 K) at 140 K/ps, at the stated density. Of several coolings of each, the amorphous one of lowest energy was annealed by the learned potential PET-MAD. The amorphous ones were 4 from NEP89. VASP, in r²SCAN+rVV10 without spin, then relaxed each glass's atoms at 0 K. Springs hindered gas molecules from forming while it was hot. The density is an input. So fast a quench leaves far more dangling bonds than a real film has, and the composition may really crystallise or unmix.", "cell": "Number 1 of 4. One cell's values scatter about the glass's.", "atoms_in_the_cell": {"C": 82, "H": 16, "Si": 11}, "structure": {"method": "A learned potential's quench, last relaxed in r²SCAN+rVV10 by our DFT code.", "cubic_cell_side_angstrom": 9.679, "positions_angstrom": {"C": [[2.01, 9.55, 8.23], [2.51, 3.92, 2.16], [1.25, 9.46, 7.11], [5.22, 7.83, 3.48], [6.98, 8.97, 7.04], [3.81, 0.29, 2.49], [3.9, 0.62, 1.09], [9.47, 9.49, 6.88], [6.38, 0.21, 6.18], [9.19, 1.94, 2.45], [6.17, 6.03, 2.06], [4.09, 7.2, 2.58], [0.66, 8.26, 0.27], [2.53, 9.16, 2.39], [8.39, 1.09, 4.88], [3.98, 4.92, 0.26], [0.78, 3.99, 9.3], [3.93, 4.63, 1.77], [0.21, 2.83, 0.26], [7.2, 4.74, 2.26], [0.76, 5.09, 0.75], [4.6, 5.56, 4.07], [0.18, 4.65, 3.21], [8.74, 8.37, 3.19], [8.02, 9.28, 2.28], [9.49, 6.07, 6.48], [8.43, 4.56, 3.23], [0.23, 2.89, 1.66], [7.09, 2.8, 8.24], [7.79, 6.83, 4.81], [7.74, 7.46, 3.59], [9.11, 6.7, 5.31], [6.53, 3.9, 7.73], [8.25, 1.09, 0.41], [6.54, 7.49, 2.72], [4.72, 6.52, 8.22], [6.25, 3.64, 2.67], [7.8, 5.9, 8.48], [1.71, 9.27, 9.6], [5.09, 5.8, 9.49], [0.97, 4.26, 2.0], [4.6, 5.77, 2.57], [8.38, 8.77, 7.31], [2.82, 3.25, 3.44], [2.05, 2.62, 5.82], [1.8, 6.88, 5.55], [9.01, 1.95, 9.33], [1.16, 4.11, 7.98], [8.45, 2.15, 7.98], [6.83, 8.65, 1.85], [8.53, 0.87, 1.78], [8.54, 5.61, 7.4], [8.06, 3.45, 4.16], [6.15, 6.19, 0.58], [0.4, 8.34, 3.77], [9.53, 2.25, 6.91], [6.47, 6.56, 5.36], [6.74, 3.01, 3.75], [4.86, 3.32, 2.17], [6.16, 5.85, 6.46], [6.28, 1.94, 9.06], [0.82, 4.23, 4.4], [8.93, 2.17, 3.93], [7.12, 5.16, 7.31], [3.87, 3.6, 9.12], [2.52, 0.01, 0.93], [0.62, 7.34, 4.74], [1.25, 6.12, 6.6], [4.73, 5.7, 6.87], [9.42, 1.02, 5.99], [6.14, 2.0, 4.53], [6.95, 1.15, 5.27], [7.4, 6.5, 9.65], [1.41, 9.45, 3.52], [5.23, 6.89, 4.62], [4.69, 1.97, 4.47], [0.99, 2.99, 6.94], [1.87, 5.33, 7.61], [2.88, 7.66, 2.2], [1.94, 3.42, 4.54], [4.09, 2.72, 3.37], [6.87, 0.9, 0.05]], "H": [[3.01, 0.3, 8.11], [8.15, 6.97, 0.59], [5.13, 4.68, 4.43], [8.04, 1.17, 7.75], [0.24, 4.31, 5.29], [7.55, 4.56, 1.24], [8.47, 0.11, 4.42], [8.57, 7.94, 7.96], [9.59, 8.62, 0.96], [0.16, 7.92, 9.05], [0.88, 0.61, 3.07], [2.56, 3.12, 1.41], [0.21, 2.39, 4.35], [2.83, 3.31, 8.98], [8.08, 3.67, 5.24], [9.39, 5.41, 0.75]], "Si": [[4.7, 9.65, 4.05], [2.95, 6.15, 8.84], [4.7, 3.89, 7.48], [3.86, 2.2, 6.16], [3.61, 6.37, 5.44], [5.46, 8.27, 8.05], [4.76, 2.31, 0.43], [4.49, 9.64, 6.4], [5.72, 9.25, 0.54], [1.71, 6.84, 0.87], [1.53, 0.67, 5.42]]}}, "density": {"method": "It's an input.", "g_per_cm3": 2.4}, "pressure": {"method": "The static pressure at that density, in r²SCAN+rVV10 by our DFT code.", "known_error": "It was within 1.5 GPa of VASP's in 19 films. It depends on the quench, and isn't a prediction of a deposited film's stress.", "gpa": 1.4}, "thermal_conductivity": {"method": "Calculated by the harmonic theory of Allen and Feldman, in r²SCAN+rVV10 without spin, by our plane-wave PAW DFT code. That relaxed the cell's atoms again at its volume, to 0.003 eV/Å, and found its force constants by perturbation theory, at 500 eV and the k-point (¼, ¼, ¼). They were interpolated to 4×4×4 wavevectors. The long-ranged forces of the Born charges are left out in this cell, where the filled and empty levels at that k-point, which may be a defect's, lie within 0.5 eV, and the levels there are smeared by 0.05 eV. A mode's diffusivity sums its couplings to the others by the heat flux, and we gave that sum's delta function a Gaussian's standard deviation of 2.4 meV, which is four spacings of the lower half of the modes. The modes have Bose–Einstein statistics, and the structure is frozen at every temperature. Anharmonicity, the long free paths of sound waves, any electrons' heat and a film's interfaces are left out.", "known_error": "It failed its check, and can read far too low. For 17 films of silicon nitride, silicon and carbon at room temperature, it gave a median 0.7 of the measured value, and 0.4 to 1.0 for eight in ten. It told them apart no better than one constant does. Hydrogenated silicon came out at a third of the measured value, and a bulk diamond-like carbon at under a tenth. Three carbon films read 0.8 to 1.5 at room temperature, and 0.4 to 0.9 at 100 K.", "cautions": ["Some of these results are doubtful; see the notes after them."], "at_300_k_w_per_m_k": 1.29, "along_x_y_and_z_at_300_k_w_per_m_k": [1.4, 1.05, 1.43], "by_temperature_w_per_m_k": {"100 K": 0.419, "150 K": 0.702, "200 K": 0.943, "250 K": 1.14, "300 K": 1.29, "400 K": 1.51, "500 K": 1.64, "600 K": 1.73}, "notes_on_the_results": {"cautions": ["In this cell, halving or doubling the Gaussian changes the value at 100 K by 18%."]}}, "notes_on_the_results": {"remarks": ["2 of the 6 melts ended with crystallites or stacked layers, and are left out."]}, "run_times": ["r²SCAN+rVV10 relaxation, perturbation theory and Allen–Feldman sums in our DFT code (109 atoms): 433 s on 16 vCPUs (AMD EPYC)."]}